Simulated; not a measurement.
{"material": "amorphous SiO₂/largely crystalline HfO₂ with an oxide layer of 75% Gd and 25% Ge", "family": "dipole layers between amorphous silica and largely crystalline hafnia", "design": {"dopant": "Ge", "codopant": "Gd", "share": 75}, "added_cations_1e14_per_cm2": {"Gd": 5.44, "Ge": 1.81}, "method": "Learned potentials made this structure. NEP89 quenched the two films, and PET-MAD relaxed them, and then, with every mass set to 25 u, melted the middle of the stack at 5000 K, held it at 3200 K for 4.5 ps, cooled it to 1400 K in 9 ps and then to 100 K, and relaxed it. r²SCAN in VASP at 420 eV (PAW, Γ point, dipole correction) then relaxed it for up to 12 steps, towards 0.12 eV/Å. Atoms tagged 0 stayed where the potentials put them, and those tagged 2 moved as one body. A threshold shift is the vacuum step of a blank, which is the same stack with a layer of HfO₂, less this stack's. The learned potential is poor for open 4f shells, so it melted Y in place of Gd, and only the DFT relaxation tells the two apart. There Gd is trivalent, with its 4f electrons held in the core, so their levels are left out of the gap. Our DFT code has no PAW file of Eu, Gd or Yb with 4f in the core, so VASP calculated these cells. The undoped ones are our DFT code's.", "check_against_measurements": "This method missed its check: for six elements, differences between mean shifts were 0.32 V off, where 0.25 was allowed and predicting no change gives 0.44. That supports a large change's direction, and not its size. The other quantities are unchecked. Measured with Gd alone, in other stacks: about −0.35 V from a cap of unknown dose, though +0.11 V without the gate's silicon overlayer (Caraveo-Frescas et al., Applied Physics Letters, 2012). No measured shift was compared for Ge.", "limits": "There is no silicon channel, gate metal or fixed charge, and the layer was put at the interface by hand. The potentials have no explicit long-range electrostatics. PET-MAD's energies favour large dipoles more than r²SCAN's do, so it probably exaggerates differences between layers. The slab's free faces can set its gap. The melt's height is fixed by an assumed volume for each oxide, which the added thickness mostly repeats.", "note": "This is one small glass. Its step scatters from glass to glass by 0.6 to 1.2 V, depending on the layer, so only the mean of many is a prediction. A state's shares are of its weight inside VASP's PAW spheres, and another division would give other shares.", "zero_of_the_shifts": "The blank only adds HfO₂ to HfO₂, which should shift nothing, yet its vacuum step lies 0.26 ± 0.05 V from that of the stack with no layer, for an unknown cause. So the zero of these shifts is unsure by about that much, and those from the blank were mostly more negative than the measured ones.", "threshold_shift_of_all_cells_V": {"mean": -0.382, "standard_error": 0.074, "cells": 127, "mean_from_the_stack_with_no_layer": -0.122}, "r2SCAN": {"vacuum_step_hafnia_less_silica_eV": -1.946, "slab_gap_eV": 4.163, "highest_filled_state_shares": {"O": 0.88, "Si": 0.01, "Hf": 0.0, "Ge": 0.0, "Gd": 0.1}, "lowest_empty_state_shares": {"O": 0.13, "Si": 0.0, "Hf": 0.86, "Ge": 0.0, "Gd": 0.0}, "threshold_shift_V": 0.084, "largest_force_left_eV_per_angstrom": 0.418, "dopants": {"Gd": {"effective_coordination_number": 5.03, "oxygen_bond_angstrom": 2.292, "share_of_its_oxygens_on_Si": 0.48, "share_of_its_oxygens_on_Hf": 0.4}, "Ge": {"effective_coordination_number": 4.26, "oxygen_bond_angstrom": 1.793, "share_of_its_oxygens_on_Si": 0.22, "share_of_its_oxygens_on_Hf": 0.44}}, "Si_O_Si_bridges": 44, "oxygens_on_one_Si": 9, "O_O_bonds": 0}, "structure_from_the_learned_potentials": {"cell_angstrom": [10.5, 10.5, 29.0], "elements": "O O O O Si O Si O O O O O Si O O Si Si Si O Si Si O O O Si O Si O O Si O O O Si O O O O O Si Si O O Si O O O O O Si Si O O O O O O Si Si O Si O O O Si Si O O Si O O Si O Hf Hf O O O O O O O O O O O O Hf O O Hf Hf O O O Hf Hf O O Hf O Hf Hf O Hf Hf Hf Hf O O Hf O Hf O O O O O O O O O O Hf O O O O Hf Hf Hf Hf O O O O Hf O Hf O O Hf O O O O Ge Gd O Gd O Gd O O O O O O O Ge Gd Gd O O Gd", "tags": "010011110010000101000110111100010010000011101100100010111111000110101101212112222211122112221222111211121121112222121111211121222112122222212111111111111111111111111", "positions_angstrom": [[7.958, 3.794, 7.565], [6.146, 8.337, 9.882], [5.118, 6.359, 5.264], [9.864, 5.05, 6.014], [2.921, 9.596, 9.517], [0.81, 3.245, 9.774], [4.472, 4.431, 10.142], [5.722, 9.535, 15.1], [9.252, 0.925, 7.716], [0.346, 1.408, 5.583], [6.448, 3.756, 13.722], [6.62, 9.999, 7.578], [1.799, 3.466, 8.527], [5.679, 4.941, 7.353], [5.818, 0.955, 5.406], [1.242, 8.356, 11.538], [1.825, 1.175, 6.26], [7.288, 9.964, 14.652], [1.164, 7.209, 6.471], [4.845, 2.131, 5.956], [5.746, 4.946, 5.721], [5.958, 3.815, 9.568], [6.477, 1.906, 11.804], [1.703, 10.051, 6.266], [1.217, 3.511, 11.325], [4.6, 8.078, 11.97], [8.024, 5.926, 11.823], [6.549, 6.604, 11.934], [5.318, 7.782, 7.594], [0.31, 5.913, 7.045], [3.46, 8.271, 5.92], [2.518, 4.416, 11.553], [8.858, 8.914, 8.745], [5.643, 9.071, 8.528], [2.628, 8.542, 10.717], [2.117, 8.838, 8.345], [7.311, 4.863, 5.256], [4.976, 3.59, 5.204], [1.847, 2.175, 7.548], [2.095, 8.552, 6.746], [9.474, 7.499, 9.394], [0.889, 9.886, 12.122], [7.96, 0.368, 10.344], [9.296, 1.217, 6.086], [0.163, 4.338, 12.216], [3.322, 3.822, 9.124], [4.357, 10.012, 8.845], [9.771, 6.56, 8.071], [8.598, 6.573, 10.439], [6.4, 3.652, 8.037], [5.002, 7.804, 5.994], [8.697, 2.614, 5.51], [0.202, 7.906, 10.372], [8.28, 0.032, 5.537], [10.414, 0.406, 9.93], [7.303, 10.221, 13.016], [4.632, 6.068, 10.118], [9.055, 0.037, 9.134], [7.756, 0.891, 11.922], [1.246, 7.473, 12.872], [6.719, 10.214, 5.941], [3.318, 1.574, 5.683], [5.481, 2.404, 7.466], [1.239, 1.97, 11.921], [1.052, 0.633, 11.042], [8.514, 4.124, 6.068], [2.4, 0.496, 10.132], [6.064, 8.851, 5.316], [6.344, 3.474, 12.091], [8.758, 5.984, 13.285], [1.253, 4.799, 7.778], [5.438, 7.262, 10.899], [6.308, 2.398, 21.972], [8.659, 9.323, 19.697], [7.773, 2.395, 23.365], [4.005, 5.59, 14.189], [10.116, 4.123, 20.142], [1.055, 5.898, 21.975], [1.055, 9.402, 21.972], [1.058, 2.401, 21.982], [9.031, 9.411, 21.774], [3.819, 7.652, 23.731], [4.585, 7.82, 17.214], [7.364, 5.993, 17.633], [2.299, 7.937, 19.48], [6.625, 4.143, 23.794], [3.782, 9.412, 21.776], [0.785, 0.645, 18.184], [7.673, 0.696, 19.977], [3.817, 4.15, 23.742], [5.195, 7.646, 22.265], [7.778, 5.895, 23.364], [9.945, 5.91, 17.905], [1.38, 7.651, 23.784], [9.033, 2.399, 21.783], [5.189, 0.648, 22.264], [6.326, 4.13, 17.961], [5.445, 4.025, 16.221], [8.328, 8.757, 14.97], [10.439, 0.651, 22.267], [4.923, 0.59, 20.232], [6.149, 7.4, 18.473], [3.561, 9.487, 19.694], [6.63, 7.646, 23.79], [3.297, 6.026, 19.549], [6.193, 0.775, 18.624], [7.778, 9.4, 23.361], [3.31, 2.311, 19.54], [10.195, 0.757, 20.055], [7.661, 7.484, 19.876], [2.527, 5.898, 23.361], [6.305, 9.397, 21.975], [2.526, 2.399, 23.369], [9.065, 4.15, 23.738], [2.054, 2.337, 17.94], [1.373, 0.648, 23.793], [2.257, 0.485, 19.728], [4.853, 7.78, 20.071], [5.097, 5.521, 18.829], [7.613, 0.796, 15.543], [9.064, 0.647, 23.739], [10.039, 9.372, 18.268], [2.878, 4.156, 19.982], [8.889, 5.795, 19.621], [6.622, 0.648, 23.79], [7.508, 2.167, 17.79], [3.815, 0.651, 23.738], [1.377, 4.152, 23.796], [10.442, 7.651, 22.262], [8.883, 2.445, 19.696], [3.965, 9.406, 16.353], [10.441, 4.148, 22.27], [10.182, 7.513, 20.035], [9.032, 5.901, 21.778], [9.069, 7.652, 23.731], [3.785, 5.896, 21.778], [2.526, 9.403, 23.359], [3.782, 2.403, 21.783], [5.19, 4.144, 22.269], [6.46, 6.382, 14.937], [6.306, 5.894, 21.979], [0.716, 7.571, 18.101], [2.046, 5.906, 17.966], [4.386, 0.014, 17.968], [6.953, 9.361, 18.315], [7.732, 4.294, 11.642], [8.859, 1.755, 16.419], [8.649, 6.706, 15.469], [0.191, 7.638, 16.082], [4.872, 7.706, 13.933], [0.714, 4.615, 15.045], [1.854, 5.451, 13.409], [9.965, 2.31, 17.962], [8.963, 1.698, 12.603], [4.888, 3.99, 11.678], [1.963, 9.627, 17.124], [10.336, 0.685, 16.148], [8.941, 3.362, 15.761], [5.113, 2.659, 18.726], [5.531, 4.894, 14.742], [0.77, 4.184, 17.134], [0.804, 9.312, 15.013], [7.609, 4.123, 19.621], [2.984, 8.833, 14.734], [9.202, 3.617, 13.576]]}, "structure_after_r2SCAN": {"cell_angstrom": [10.5, 10.5, 29.0], "elements": "O O O O Si O Si O O O O O Si O O Si Si Si O Si Si O O O Si O Si O O Si O O O Si O O O O O Si Si O O Si O O O O O Si Si O O O O O O Si Si O Si O O O Si Si O O Si O O Si O Hf Hf O O O O O O O O O O O O Hf O O Hf Hf O O O Hf Hf O O Hf O Hf Hf O Hf Hf Hf Hf O O Hf O Hf O O O O O O O O O O Hf O O O O Hf Hf Hf Hf O O O O Hf O Hf O O Hf O O O O Ge Gd O Gd O Gd O O O O O O O Ge Gd Gd O O Gd", "tags": "010011110010000101000110111100010010000011101100100010111111000110101101212112222211122112221222111211121121112222121111211121222112122222212111111111111111111111111", "positions_angstrom": [[7.958, 3.794, 7.565], [6.129, 8.309, 9.875], [5.118, 6.359, 5.264], [9.864, 5.05, 6.014], [2.914, 9.639, 9.491], [0.794, 3.231, 9.752], [4.294, 4.373, 10.238], [5.812, 9.498, 14.972], [9.252, 0.925, 7.716], [0.346, 1.408, 5.583], [6.72, 3.744, 13.48], [6.62, 9.999, 7.578], [1.799, 3.466, 8.527], [5.679, 4.941, 7.353], [5.818, 0.955, 5.406], [1.218, 8.413, 11.471], [1.825, 1.175, 6.26], [7.378, 9.871, 14.498], [1.164, 7.209, 6.471], [4.845, 2.131, 5.956], [5.746, 4.946, 5.721], [5.924, 3.764, 9.596], [6.549, 1.868, 11.66], [1.703, 10.051, 6.266], [1.365, 3.548, 11.224], [4.518, 7.924, 11.893], [8.043, 5.906, 11.697], [6.546, 6.55, 11.879], [5.318, 7.782, 7.594], [0.31, 5.913, 7.045], [3.46, 8.271, 5.92], [2.724, 4.443, 11.265], [8.858, 8.914, 8.745], [5.643, 9.071, 8.528], [2.621, 8.613, 10.713], [2.117, 8.838, 8.345], [7.311, 4.863, 5.256], [4.976, 3.59, 5.204], [1.847, 2.175, 7.548], [2.095, 8.552, 6.746], [9.475, 7.518, 9.352], [0.885, 9.946, 12.088], [7.94, 0.318, 10.239], [9.296, 1.217, 6.086], [0.416, 4.483, 12.092], [3.338, 3.736, 9.031], [4.357, 10.012, 8.845], [9.771, 6.56, 8.071], [8.57, 6.629, 10.363], [6.4, 3.652, 8.037], [5.002, 7.804, 5.994], [8.697, 2.614, 5.51], [0.205, 7.927, 10.322], [8.28, 0.032, 5.537], [10.406, 0.417, 9.914], [7.342, 10.159, 12.872], [4.598, 5.995, 10.062], [9.066, 0.028, 9.088], [7.794, 0.836, 11.793], [1.16, 7.554, 12.821], [6.719, 10.214, 5.941], [3.318, 1.574, 5.683], [5.481, 2.404, 7.466], [1.33, 2.039, 11.889], [1.046, 0.699, 11.003], [8.514, 4.124, 6.068], [2.385, 0.549, 10.081], [6.064, 8.851, 5.316], [6.467, 3.455, 11.824], [8.824, 5.922, 13.118], [1.253, 4.799, 7.778], [5.408, 7.176, 10.813], [6.335, 2.233, 21.525], [8.683, 9.259, 19.284], [7.8, 2.23, 22.918], [4.169, 5.515, 14.039], [10.159, 3.999, 19.672], [1.082, 5.733, 21.528], [1.082, 9.238, 21.525], [1.084, 2.236, 21.535], [9.058, 9.246, 21.327], [3.846, 7.487, 23.284], [4.472, 8.141, 17.341], [7.466, 5.869, 17.433], [2.338, 7.764, 19.2], [6.652, 3.978, 23.347], [3.809, 9.247, 21.328], [0.858, 0.472, 17.88], [7.711, 0.598, 19.566], [3.844, 3.985, 23.294], [5.222, 7.481, 21.818], [7.804, 5.73, 22.916], [9.984, 5.852, 17.49], [1.407, 7.486, 23.337], [9.06, 2.234, 21.336], [5.216, 0.483, 21.817], [6.38, 4.034, 17.667], [5.503, 3.721, 15.935], [8.36, 8.618, 14.76], [10.466, 0.486, 21.82], [4.994, 0.339, 19.77], [6.205, 7.317, 18.18], [3.643, 9.276, 19.156], [6.657, 7.481, 23.343], [3.336, 5.874, 19.169], [6.258, 0.721, 18.19], [7.804, 9.235, 22.914], [3.412, 2.092, 19.11], [10.22, 0.572, 19.668], [7.694, 7.419, 19.519], [2.554, 5.733, 22.914], [6.331, 9.232, 21.528], [2.553, 2.234, 22.922], [9.092, 3.985, 23.291], [2.082, 2.155, 17.59], [1.4, 0.483, 23.346], [2.345, 0.284, 19.351], [4.92, 7.604, 19.742], [5.094, 5.48, 18.322], [7.7, 0.694, 15.39], [9.091, 0.482, 23.292], [10.062, 9.236, 17.858], [2.968, 3.974, 19.485], [8.912, 5.703, 19.209], [6.649, 0.483, 23.343], [7.568, 2.157, 17.476], [3.842, 0.486, 23.29], [1.404, 3.987, 23.349], [10.469, 7.486, 21.815], [8.876, 2.35, 19.314], [3.989, 9.52, 16.061], [10.468, 3.983, 21.823], [10.219, 7.361, 19.625], [9.059, 5.736, 21.331], [9.096, 7.487, 23.284], [3.812, 5.731, 21.331], [2.553, 9.238, 22.912], [3.809, 2.238, 21.336], [5.216, 3.98, 21.822], [6.575, 6.201, 14.924], [6.333, 5.729, 21.532], [0.81, 7.47, 17.762], [2.091, 5.809, 17.609], [4.356, 0.388, 17.451], [6.971, 9.277, 17.926], [7.848, 4.286, 11.379], [9.01, 1.662, 16.118], [8.825, 6.55, 15.349], [0.388, 7.508, 15.741], [5.146, 7.609, 13.803], [0.827, 4.566, 14.81], [2.007, 5.566, 13.352], [10.009, 2.102, 17.645], [9.053, 1.608, 12.423], [4.952, 3.952, 11.713], [2.058, 9.491, 16.93], [10.468, 0.59, 15.771], [9.103, 3.301, 15.521], [5.282, 2.627, 18.595], [5.672, 4.722, 14.536], [0.839, 4.036, 16.902], [0.884, 9.225, 14.632], [7.646, 4.025, 19.32], [3.123, 8.734, 14.488], [9.363, 3.582, 13.343]]}, "run_times": ["melt and quench of 2 cells with the learned potential PET-MAD, 64 runs (165 atoms): 3,140 to 6,475 s each on 4 vCPUs (AMD EPYC, Intel Xeon).", "r²SCAN relaxation in VASP, 128 runs (165 atoms): 1,196 to 7,557 s each on 16 vCPUs (AMD EPYC, Intel Xeon).", "HSE06 single point in VASP, 4 runs (165 atoms): 1,632 to 2,377 s each on 16 vCPUs (AMD EPYC)."]}